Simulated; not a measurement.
{"formula": "Sr2EuAmO6", "space_group": "P2_1/c", "property": "Bader charges", "method": {"name": "r²SCAN, with Bader's analysis of the density", "program": "our DFT code", "known_error": "In our tests on over 100 crystals, our DFT code's and VASP's mean charges of an element differed by 0.01 e in the median, and by about 0.3 e at most, in perchlorates, where our DFT code's match a calculation with all the electrons."}, "notes": ["A Bader charge is not an oxidation state: in a salt it's usually smaller, and in an alloy it also counts how the atoms share the space.", "Our own script averages the atoms' charges, and gives any maximum of the density on a bond between two like atoms of a non-metal or metalloid to those atoms.", "The values leave out spin–orbit coupling.", "The remaining notes are on the crystal's structure and ground state.", "Nearly all the compounds of Am from which the hull is built are copies of like elements' compounds, so a missing competing phase is likelier than usual.", "r²SCAN puts Eu's filled 4f levels too high, which narrows the gap of a compound of divalent Eu or closes it, and its volume can be 5% too small. It also binds trivalent Eu too weakly, by about 0.6 eV for each Eu atom beyond its usual error, in our test against measurement.", "A partly filled 5f shell has several states in r²SCAN, and a calculation can end in one that is up to 0.1 eV per atom above the lowest, with another gap and another ranking of the magnetic orders. In our tests against measurement, r²SCAN bound trivalent americium too weakly, by about 0.8 eV for each Am atom, and tetravalent by 0.4. So it can make americium divalent where it really isn't.", "The ground state's moments on americium are the spins alone, without the orbital moments that spin–orbit coupling brings. In trivalent americium, the usual kind, the orbital moment cancels the spin, so americium may really have no moment.", "r²SCAN puts the filled 5f levels of americium too high and the empty ones too low, so the real gap may be much wider than r²SCAN's, as it was by 1.5 to 2 eV in our tests of three dioxides.", "The ground state's two gaps alone don't show whether spin–orbit coupling has inverted the bands.", "With spin–orbit coupling a gap in r²SCAN is usually too narrow, unless the bands are inverted, so it needn't be nearer the real one than the gap without.", "r²SCAN can choose the wrong magnetic order, or give one to a crystal that really has none."], "caution": "The crystal's structure or ground state is in some doubt; see the notes after the results.", "values": {"mean_charges_e": {"Sr": 1.61, "Eu": 2.04, "Am": 2.4, "O": -1.28}, "mean_basin_volumes_Å3": {"Sr": 17.1, "Eu": 15.0, "Am": 14.4, "O": 15.1}}, "structure": {"cell": {"a": 5.962, "b": 6.094, "c": 10.385, "beta": 125.17}, "sites": [["Sr", "4e", 0.2357, 0.0461, 0.7487], ["Eu", "2a", 0, 0, 0], ["Am", "2d", 0.5, 0, 0.5], ["O", "4e", 0.1639, 0.1958, 0.4488], ["O", "4e", 0.2451, 0.7145, 0.4395], ["O", "4e", 0.3646, 0.0429, 0.2611]], "relaxed_in": "r²SCAN", "starting_structure": "a guess, made by putting other elements into another crystal's structure, with its cell estimated from like compounds, by learned potentials and a fit to DFT's volumes"}, "ground_state": {"method": "r²SCAN", "program": "our DFT code", "energy_above_hull_meV_per_atom": 0, "magnetic_order": "ferromagnetic"}, "notes_on_the_results": {"notes": ["The remaining notes are on the crystal's structure and ground state.", "Its Eu has a moment of about 6 μB, which marks it as trivalent, or nearly so. The real trivalent ion has no moment in its ground state, since its orbital moment, which is left out here, cancels its spin. r²SCAN also puts its one empty majority-spin 4f level at or just above the Fermi level, which closes any real gap or makes it far too narrow."]}, "run_times": {"this_property": ["Our DFT code, r²SCAN single point with Bader charges (20 atoms, 120 k-points, spin-polarised): 3.1 min on 16 vCPUs (Intel Xeon)."]}}